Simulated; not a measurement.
{"formula": "Li3PuBr8", "space_group": "C2/m", "property": "band gap", "method": {"name": "HSE06, without phonons or spin–orbit coupling", "program": "dft"}, "notes": ["HSE06 exaggerates a metal's splitting of the spins, and can make a half-metal of one that really has no such gap, or no moments.", "The calculation keeps the crystal's symmetry, so it could miss a gap that needs orbitals or charges to order, or atoms to pair.", "The remaining notes are on the crystal's structure and ground state.", "A partly filled 5f shell has several states in r²SCAN, and a calculation can end in one that is up to 0.1 eV per atom above the lowest, with another gap and another ranking of the magnetic orders.", "r²SCAN+rVV10 can give a metal moments that are too large, or that the real one lacks, and can choose the wrong order."], "caution": "Some of these results are doubtful; see the notes after them.", "structure": {"cell": {"a": 13.84, "b": 7.895, "c": 7.654, "beta": 128.65}, "sites": [["Li", "2a", 0, 0, 0], ["Li", "4e", 0.25, 0.25, 0], ["Pu", "2b", 0, 0.5, 0], ["Br", "4i", 0.2401, 0, 0.2185], ["Br", "4i", 0.2469, 0, 0.7502], ["Br", "8j", 0.0037, 0.2529, 0.2577]], "relaxed_in": "r²SCAN+rVV10", "starting_structure": "a calculated one from the Alexandria database"}, "values": {"band_gap_eV": 0.0, "gap_of_one_spin_eV": 3.96}, "ground_state": {"method": "r²SCAN+rVV10", "program": "dft", "energy_above_hull_meV_per_atom": 93, "band_gap_eV": 0.0, "band_gap_with_spin_orbit_eV": 0.0, "magnetic_order": "ferromagnetic"}, "notes_on_the_results": {"notes": ["It is a half-metal in HSE06: the minority spin has a gap of 3.96 eV, with the Fermi level about 0.6 eV above the gap's lower edge.", "In r²SCAN+rVV10 it is a half-metal too.", "The remaining notes are on the crystal's structure and ground state.", "The ground state's moments on plutonium are the spins alone, without the orbital moments that spin–orbit coupling brings. The real moments on plutonium, and their order, may be quite different, or they may vanish.", "The ground state's Fermi level lies about 0.2 eV below a gap of about 0.6 eV, with 1 hole between them for every 12 atoms. r²SCAN puts the filled 5f levels of plutonium too high and the empty ones too low, which can close a gap, and then makes its magnetic order unreliable. Such salts are usually insulators, so the real crystal may well have a gap."], "on_the_method": {"known_error": "In our tests HSE06 and r²SCAN disagreed on which magnets are half-metals, as on Co₂MnSi and Co₂FeSi, and we have no test of one spin's gap against measurement."}}, "run_times": {"this_property": ["HSE06 single point with band energies (12 atoms, 48 k-points, bands at 10 k-points, spin-polarised): 9.9 min on 16 vCPUs (AMD EPYC).", "HSE06 single point with band energies, 3 runs (12 atoms, 48 k-points, bands at 10 k-points, spin-polarised): 5.2 to 14 min each on 32 vCPUs (Intel Xeon), summing to 32 min.", "PBEsol+U single point, 4 runs (12 atoms, 2×2×2 k-mesh, spin-polarised): 13 to 72 s each on 4 vCPUs (Intel Xeon), summing to 2.1 min.", "PBEsol+U search for the lowest filling of the orbitals (12 atoms, 2×2×2 k-mesh, spin-polarised, light settings): 2.0 min on 4 vCPUs (Intel Xeon).", "Together these used 20 vCPU-hours."]}}